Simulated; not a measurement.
{"formula": "ZnAlF5", "space_group": "C2/c", "property": "elastic stiffness", "method": {"name": "r²SCAN, from the stresses under small strains with the atoms relaxed, at 0 K", "program": "dft", "known_error": "In our tests of r²SCAN on semiconductors and insulators without moments, the bulk modulus was typically 6% from the measured one (167 crystals), and the shear modulus 4%, mostly too high (57)."}, "notes": ["The remaining notes are on the crystal's structure and ground state.", "The gap of a halide in r²SCAN is typically 25 to 35% too narrow, by our tests."], "caution": "Some of these results are doubtful; see the notes after them.", "values": {"bulk_modulus_GPa": null, "shear_modulus_GPa": null, "young_modulus_GPa": null, "poisson_ratio": null, "elastically_stable": null, "elastic_constants_GPa": null, "density_g_per_cm3": 3.9}, "structure": {"cell": {"a": 8.154, "b": 6.136, "c": 7.081, "beta": 115.64}, "sites": [["Zn", "4e", 0, 0.5063, 0.25], ["Al", "4a", 0, 0, 0], ["F", "4e", 0, 0.9592, 0.25], ["F", "8f", 0.0154, 0.2931, 0.4834], ["F", "8f", 0.2423, 0.0264, 0.1237]], "relaxed_in": "r²SCAN", "starting_structure": "a calculated one from the Alexandria database"}, "ground_state": {"method": "r²SCAN", "program": "dft", "energy_above_hull_meV_per_atom": 43, "magnetic_order": "none"}, "notes_on_the_results": {"notes": ["A strain of about 1% moves atoms by up to 0.26 Å, too far for the stresses to be taken as linear in it, so there are no reliable elastic constants. The crystal is very soft along that motion, or unstable. Atoms of the site F3, counting that element's sites in the structure's order, move furthest, one of them roughly along b, under the strain ε₅ = −1.5%, ε₆ = +1.5% (x along a and y in the plane of a and b).", "A linear fit to the stresses all the same gives, in GPa, C₁₁ = 212, C₁₂ = 9.0, C₁₃ = 84.2, C₂₂ = 97.6, C₂₃ = 27.4, C₃₃ = 189, C₄₄ = 15.5, C₅₅ = 65.9, C₆₆ = 8.8, C₁₅ = 28.1, C₂₅ = −10.1, C₃₅ = −27.4, C₄₆ = −8.3 (atoms relaxed under strains of about 1%, x along a and y in the plane of a and b). Hill's mean of those gives a bulk modulus of 74.2 GPa and a shear modulus of 27.5 GPa. These numbers may be far off, and don't count as results."]}, "run_times": {"this_property": ["r²SCAN relaxation in a fixed cell for the elastic constants, 8 runs (14 atoms, 128 k-points): from 7 s (5 steps) to 60 s (7 steps) on 16 vCPUs, summing to 2.8 min."]}}